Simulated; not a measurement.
{"formula": "Sr3Ru2O9", "space_group": "P-1", "property": "surface energy and band edges", "of": {"face": "(0 1 0)", "terminations": ["Sr, with SrO (out of SrO2) at 0.16 Å, 3 O (out of 4 O) at 0.33 Å and Ru2O2 at 0.91 Å beneath it as cut", "O (out of 4 O), with O (out of SrO2) at 0.15 Å, 2 Ru at 0.89 Å, 2 O at 1.26 Å, 4 O at 1.72 Å, 2 Sr at 2.05 Å, 2 Sr at 2.19 Å, 4 O at 2.53 Å, 2 O at 2.98 Å, 2 Ru at 3.35 Å, Sr at 3.96 Å, SrO2 at 4.11 Å, 4 O at 4.28 Å and Ru2O2 at 4.87 Å beneath it as cut"]}, "method": {"name": "r²SCAN on a slab", "program": "dft"}, "notes": ["The cut isn't flat, but goes round some atoms.", "The slab's two sides differ, so its energy and stress are their means, and any pair of numbers is in the order of the terminations.", "The slab is bare and stoichiometric. A learned potential (PET-OMat) chose its cut and starting positions, from which r²SCAN relaxed it, with its middle held.", "The remaining notes are on the crystal's structure and ground state.", "r²SCAN can choose the wrong magnetic order, or give one to a crystal that really has none."], "caution": "Some of these results are doubtful; see the notes after them.", "structure": {"cell": {"a": 6.968, "b": 8.129, "c": 14.151, "alpha": 80.18, "beta": 85.46, "gamma": 81.07}, "sites": [["Sr", "2i", 0.0987, 0.2679, 0.1967], ["Sr", "2i", 0.1106, 0.2461, 0.6912], ["Sr", "2i", 0.2526, 0.0171, 0.4409], ["Sr", "2i", 0.2593, 0.0337, 0.9435], ["Sr", "2i", 0.3869, 0.5115, 0.3785], ["Sr", "2i", 0.394, 0.5069, 0.8783], ["Ru", "2i", 0.1404, 0.6523, 0.5819], ["Ru", "2i", 0.1435, 0.658, 0.077], ["Ru", "2i", 0.3447, 0.8404, 0.1852], ["Ru", "2i", 0.3467, 0.8442, 0.6829], ["O", "2i", 0.0293, 0.7489, 0.4734], ["O", "2i", 0.039, 0.7675, 0.968], ["O", "2i", 0.0398, 0.4493, 0.3418], ["O", "2i", 0.0623, 0.8574, 0.1417], ["O", "2i", 0.0635, 0.8711, 0.6399], ["O", "2i", 0.0693, 0.4395, 0.8701], ["O", "2i", 0.2629, 0.8475, 0.3087], ["O", "2i", 0.2678, 0.883, 0.8003], ["O", "2i", 0.2752, 0.4487, 0.5518], ["O", "2i", 0.2829, 0.4582, 0.0574], ["O", "2i", 0.2902, 0.6059, 0.2041], ["O", "2i", 0.2978, 0.6114, 0.7087], ["O", "2i", 0.3571, 0.0477, 0.1194], ["O", "2i", 0.3768, 0.0406, 0.6058], ["O", "2i", 0.3807, 0.751, 0.5502], ["O", "2i", 0.3879, 0.223, 0.3004], ["O", "2i", 0.3933, 0.7693, 0.0487], ["O", "2i", 0.3954, 0.2254, 0.7927]], "relaxed_in": "r²SCAN", "starting_structure": "a calculated one from the Alexandria database", "slab": {"atoms": 168, "thickness_A": 23.8, "surface_cell": {"a": 6.97, "b": 14.15, "gamma": 85.5}}}, "values": {"mean_surface_energy_J_per_m2": null, "ionisation_energy_eV": null, "electron_affinity_eV": null}, "ground_state": {"method": "r²SCAN", "program": "dft", "energy_above_hull_meV_per_atom": 19, "magnetic_order": "ferrimagnetic"}, "notes_on_the_results": {"notes": ["More than 3.5 Å below the face, neighbouring atoms move 0.6 Å against each other as the slab relaxes, so it may no longer be a piece of this crystal. So its figures are unreliable, and none is given as a value.", "The cut breaks 18.3 Sr–O (2.51 to 3.08 Å) and 6.1 Ru–O (1.94 to 2.06 Å) bonds per nm², besides 2.0 Sr–O (3.17 to 3.22 Å) contacts, for the two new faces together.", "The remaining notes are on the crystal's structure and ground state.", "The crystal's relaxation began in space group R-3c with 28 atoms in the primitive cell, and didn't keep that symmetry.", "Its opposed Ru moments are equal, as in an antiferromagnet, and it counts as ferrimagnetic only because no symmetry relates their sites.", "Against the structure on which the magnetic orders were first compared, the lowest one's relaxation strains the crystal by up to 9.2% and shifts atoms by up to 0.59 Å.", "Without a U, the gap in r²SCAN of a compound with moments on an open d shell can be several times too narrow.", "The ground state leaves out spin–orbit coupling, which is strong on Ru, and can change or remove the moments, and with them the order and any gap."], "on_the_method": {"known_error": "None applies, since it gives no value."}}, "run_times": {"this_property": ["The learned potential PET-OMat, first guess at the structure, which DFT may not use (56 atoms): 29 s on 4 vCPUs (AMD EPYC).", "The learned potential PET-OMat, screening and relaxations of candidate slabs, 5 runs: from 9 s (at most 96 atoms) to 21 min (at most 200 atoms, 14 faces) on 16 vCPUs (AMD EPYC), summing to 30 min.", "r²SCAN relaxation in a fixed cell, 10 runs (spin-polarised, cell with vacuum): from 3.2 min (56 atoms, 12 k-points, 8 steps) to 26 min (168 atoms, 8 k-points, 10 steps) on 16 vCPUs (Intel Xeon), summing to 2.4 h.", "r²SCAN relaxation in a fixed cell (112 atoms, 30 k-points, spin-polarised, cell with vacuum, 10 steps): 20 min on 32 vCPUs (Intel Xeon).", "r²SCAN single point, 18 runs (spin-polarised): from 53 s (56 atoms, 36 k-points) to 29 min (168 atoms, 10 k-points, cell with vacuum) on 16 vCPUs, summing to 2.9 h.", "r²SCAN single point, 3 runs (spin-polarised, cell with vacuum): from 11 min (112 atoms, 56 k-points) to 29 min (168 atoms, 32 k-points) on 32 vCPUs (Intel Xeon), summing to 54 min.", "r²SCAN single point with band energies, 5 runs (spin-polarised): from 22 s (56 atoms, 12 k-points, bands at 1 k-point) to 25 min (168 atoms, 10 k-points, bands at 17 k-points, cell with vacuum) on 16 vCPUs (Intel Xeon), summing to 68 min.", "r²SCAN single point with band energies (112 atoms, 56 k-points, bands at 20 k-points, spin-polarised, cell with vacuum): 15 min on 32 vCPUs (Intel Xeon).", "HSE06 single point with band energies (56 atoms, 12 k-points, bands at 3 k-points, spin-polarised): 3.0 min on 32 vCPUs (AMD EPYC).", "HSE06 single point (112 atoms, 6 k-points, spin-polarised, cell with vacuum): 25 min on 32 vCPUs (Intel Xeon).", "Together these used 174 vCPU-hours.", "These runs were for 5 cuts of its faces together."]}}